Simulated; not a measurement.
{"formula": "YRh2Ga", "space_group": "Fm-3m", "property": "Bader charges", "method": {"name": "r²SCAN, with Bader's analysis of the density", "program": "our DFT code", "known_error": "In our tests on over 100 crystals, our DFT code's and VASP's mean charges of an element differed by 0.01 e in the median, and by about 0.3 e at most, in perchlorates, where our DFT code's match a calculation with all the electrons."}, "notes": ["A Bader charge is not an oxidation state: in a salt it's usually smaller, and in an alloy it also counts how the atoms share the space.", "Our own script averages the atoms' charges, and gives any maximum of the density on a bond between two like atoms of a non-metal or metalloid to those atoms.", "Electrons between the atoms, as in an electride, count as an atom's unless the density has a maximum there."], "structure": {"cell": {"a": 6.411}, "sites": [["Y", "4a", 0, 0, 0], ["Rh", "8c", 0.25, 0.25, 0.25], ["Ga", "4b", 0.5, 0.5, 0.5]], "relaxed_in": "r²SCAN", "starting_structure": "a calculated one from the Materials Project"}, "values": {"mean_charges_e": {"Y": 1.61, "Rh": -0.91, "Ga": 0.21}, "mean_basin_volumes_Å3": {"Y": 12.7, "Rh": 19.4, "Ga": 14.3}}, "ground_state": {"method": "r²SCAN", "program": "our DFT code", "energy_above_hull_meV_per_atom": 59, "magnetic_order": "none"}, "repeats": [{"of": "Bader's analysis", "report": ["The program critic2 divided VASP's r²SCAN density of our DFT code's structure among the atoms by Bader's method.", "Bader charges, in e, as each element's mean: Y +1.61, Rh −0.90 and Ga +0.20."]}], "notes_on_the_results": {"notes": ["The remaining notes are on the crystal's structure and ground state.", "The crystal lies 59 meV per atom above another structure of this formula, one from Alexandria in space group R-3m."]}, "run_times": {"this_property": ["Our DFT code, r²SCAN single point with Bader charges (4 atoms, 15×15×15 k-mesh): 13 s on 4 vCPUs (Intel Xeon)."]}}